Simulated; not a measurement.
{"formula": "Sc2NbCo5B2", "space_group": "P4/mbm", "property": "magnetic ground state among collinear orders", "method": {"name": "r²SCAN", "program": "dft", "known_error": "On metals of V to Ni other than oxides and halides in our tests, it told rightly whether a magnet has a net moment or is an antiferromagnet in 82 of 96, made strong magnets' net moments 14% too large on average, and gave moments to 13 of 22 that have no magnetic order. Its competing phases and elements may have used any of our builds. Put on one zero, their energies agreed within 0.13 meV per atom in nine of ten, but about one magnetic run in fifty ended in another state."}, "notes": ["The moments are spins alone, and a site's is that within a sphere whose radius is about 0.4 of its atom's shortest bond.", "A label such as Co1 counts that element's sites, in the structure's order.", "The polarisation is averaged over about 0.1 eV.", "Moments that are too large can reverse the polarisation's sign, as they do in iron.", "r²SCAN puts the magnetic metals Cr, Fe and Co too low in energy beside many of their compounds, so one that has been made can seem unstable, most of all where that element is among its competing phases.", "In our tests r²SCAN made most magnetic metals' net moments too large, a few by over half. A weak moment can be several times too large, and even a large one may not be real."], "caution": "Some of these results are doubtful; see the notes after them.", "values": {"magnetic_order": "ferromagnetic", "kind_of_order_is_decided_in_this_method": false, "net_moment_μB_per_formula_unit": 2.14, "magnetisation_T": 0.21, "site_moments_μB": {"Sc": -0.18, "Nb": -0.08, "Co1": 0.51, "Co2": 0.76, "B": -0.05}, "spin_polarisation_at_fermi_level_percent": 70, "list_of_orders": [{"order": "parallel spins", "energy_meV_per_magnetic_atom": 0}, {"order": "spins opposed in half of the Co1–Co2 pairs at 2.52 Å", "energy_meV_per_magnetic_atom": 1.4}, {"order": "spins opposed in all of the Co1–Co2 pairs at 2.52 Å", "energy_meV_per_magnetic_atom": 3.6}, {"order": "spins opposed in 1/8 of the Co1–Co2 pairs at 2.52 Å", "energy_meV_per_magnetic_atom": 5.0}]}, "structure": {"cell": {"a": 8.892, "c": 2.966}, "sites": [["Sc", "4g", 0.1753, 0.6753, 0], ["Nb", "2a", 0, 0, 0], ["Co", "2c", 0, 0.5, 0.5], ["Co", "8j", 0.0686, 0.2255, 0.5], ["B", "4g", 0.3816, 0.8816, 0]], "relaxed_in": "r²SCAN", "starting_structure": "a calculated one from the Alexandria database"}, "ground_state": {"method": "r²SCAN", "program": "dft", "energy_above_hull_meV_per_atom": 52}, "notes_on_the_results": {"notes": ["By their coarse meshes of k-points, the list's energies can be several meV off.", "The magnetic order is undecided, since the lowest states are too close to rank with confidence. One of them has a net moment of 1.6 μB per formula unit, and the values are for another.", "This is the lowest state found from 79 collinear starts. The list's distances and energies, per Co, are from rougher runs with fewer k-points, on the structure relaxed from parallel spins. With the two compared states relaxed and with the full k-points, the best other state lies 1.3 meV per Co higher. The list leaves out further states, from +5.8 up."]}}